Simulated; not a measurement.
{"formula": "AgH2I3", "space_group": "P-1", "property": "electric field gradients and quadrupole couplings", "method": {"name": "r²SCAN+rVV10", "program": "dft", "known_error": "In our tests on 74 crystals, 83 quadrupole couplings of various elements lay typically 10% from the measured ones, and within 25% four times in five, though small ones can be far off."}, "notes": ["The gradients are for atoms at rest. Vzz is the tensor's principal value of largest size. A coupling is the size of eQVzz/h, for the isotope's tabulated quadrupole moment Q (Stone, IAEA, INDC(NDS)-0833, 2021). A site's number counts its element's sites in the structure's order.", "Spin–orbit coupling is left out, which can move the gradients at and beside I. In our tests it moved some heavy elements' by next to nothing, and Bi's in Bi₂Se₃ by over half.", "Our tests had no ²H.", "The remaining notes are on the crystal's structure and ground state.", "r²SCAN+rVV10 puts Cu's and Ag's filled d levels too high, so such a compound's gap is typically 1 to 2 eV too narrow, and can close.", "With spin–orbit coupling a gap in r²SCAN+rVV10 is usually too narrow, so it needn't be nearer the real one than the gap without."], "caution": "Some of these results are doubtful; see the notes after them.", "structure": {"cell": {"a": 7.323, "b": 7.366, "c": 7.442, "alpha": 63.8, "beta": 77.1, "gamma": 74.38}, "sites": [["Ag", "2i", 0.1203, 0.1109, 0.022], ["H", "2i", 0.2445, 0.3222, 0.5255], ["H", "2i", 0.4811, 0.1586, 0.204], ["I", "2i", 0.2409, 0.4448, 0.6664], ["I", "2i", 0.2822, 0.7284, 0.9905], ["I", "2i", 0.2693, 0.0763, 0.3566]], "relaxed_in": "r²SCAN+rVV10", "starting_structure": "a calculated one from the Alexandria database"}, "values": {"sites": {"Ag": {"Vzz_1e21_V_per_m2": 2.4, "asymmetry": 0.37}, "H1": {"Vzz_1e21_V_per_m2": 1.23, "asymmetry": 0.03, "isotope": "2H", "quadrupole_coupling_size_MHz": 0.085, "highest_NQR_line_MHz": 0.065}, "H2": {"Vzz_1e21_V_per_m2": 0.59, "asymmetry": 0.03, "isotope": "2H", "quadrupole_coupling_size_MHz": 0.04, "highest_NQR_line_MHz": 0.031}, "I1": {"Vzz_1e21_V_per_m2": 83.4, "asymmetry": 0.42, "Vzz_axis": "towards a neighbouring H", "isotope": "127I", "quadrupole_coupling_size_MHz": 1388, "highest_NQR_line_MHz": 403}, "I2": {"Vzz_1e21_V_per_m2": -30.3, "asymmetry": 0.93, "Vzz_axis": "at 80° to the line to its nearest atom, an H", "isotope": "127I", "quadrupole_coupling_size_MHz": 504, "highest_NQR_line_MHz": 135}, "I3": {"Vzz_1e21_V_per_m2": 51.7, "asymmetry": 0.7, "Vzz_axis": "towards a neighbouring H", "isotope": "127I", "quadrupole_coupling_size_MHz": 860, "highest_NQR_line_MHz": 239}}}, "ground_state": {"method": "r²SCAN+rVV10", "program": "dft", "energy_above_hull_meV_per_atom": 34, "magnetic_order": "none"}, "notes_on_the_results": {"notes": ["By Löwdin's projections, I1's p orbital along the axis of Vzz holds 1.24 electrons, and the two across it 1.93 each on average; I2's p orbital along the axis of Vzz holds 1.94 electrons, and the two across it 1.72 each on average; I3's p orbital along the axis of Vzz holds 1.43 electrons, and the two across it 1.89 each on average. These counts move charge from anions to cations, so they compare only between sites with like neighbours, and to about 0.03 electron. In our tests such counts followed large changes of a gradient, but not always those of about 10%.", "Where the asymmetry is near 1, Vzz's sign and axis say little."]}, "run_times": {"this_property": ["r²SCAN+rVV10 single point with electric field gradients (12 atoms, 120 k-points): 22 s on 16 vCPUs (Intel Xeon).", "r²SCAN+rVV10 single point (12 atoms, 120 k-points): 24 s on 16 vCPUs (Intel Xeon).", "Together these used 12 vCPU-minutes."]}}